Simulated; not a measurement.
{"formula": "C12H12Dy2N2O16", "space_group": "P-1", "property": "band gap under pressure", "method": {"name": "r²SCAN+rVV10, from cells of slightly less and more volume with the shape and atoms relaxed, at 0 K", "program": "our DFT code", "known_error": "In our tests of r²SCAN on nine mostly stiff crystals without moments, the gap's dE/d ln V was on average 1.0 eV from the measured one and its dE/dP 7 meV per GPa, though a soft crystal's error per GPa can be many times that; none of those tests used our PAW files with 4f in the core."}, "notes": ["With 4f held in the core, the band edges are those of the other electrons, and the real crystal may have a 4f level between them.", "The remaining notes are on the crystal's structure and ground state.", "Dy is calculated as trivalent, with its 4f electrons held in the core, so their moment and levels are left out. Its PAW file is pslibrary's, regenerated with an added f projector that was set by agreement with VASP.", "The gap in r²SCAN+rVV10 is usually too narrow, but the 4f levels that are left out, above all Pr's and Tb's, can really lie inside a wide gap, and make the real one narrower still."], "values": {"gap_slope_with_pressure_meV_per_GPa": -130, "gap_slope_with_log_volume_eV": 3.49, "least_direct_gap_slope_with_log_volume_eV": 3.75, "hydrostatic_bulk_modulus_GPa": 26.8}, "structure": {"cell": {"a": 6.619, "b": 7.749, "c": 9.122, "alpha": 95.53, "beta": 112.1, "gamma": 94.25}, "sites": [["N", "2i", 0.0673, 0.3758, 0.4104], ["H", "2i", 0.0204, 0.8246, 0.7814], ["H", "2i", 0.0384, 0.7774, 0.4503], ["H", "2i", 0.068, 0.435, 0.908], ["H", "2i", 0.1071, 0.239, 0.8874], ["H", "2i", 0.2391, 0.2944, 0.272], ["H", "2i", 0.2473, 0.7375, 0.6281], ["Dy", "2i", 0.379, 0.7655, 0.2153], ["C", "2i", 0.0971, 0.6778, 0.5283], ["C", "2i", 0.1253, 0.2372, 0.32], ["C", "2i", 0.1621, 0.5387, 0.4347], ["C", "2i", 0.2363, 0.0996, 0.4208], ["C", "2i", 0.3897, 0.0372, 0.9832], ["C", "2i", 0.417, 0.5304, 0.9244], ["O", "2i", -0.0048, 0.6833, 0.0951], ["O", "2i", 0.2404, 0.956, 0.3475], ["O", "2i", 0.3023, 0.5818, 0.38], ["O", "2i", 0.2804, 0.9918, 0.0614], ["O", "2i", 0.2824, 0.6263, 0.9461], ["O", "2i", 0.3148, 0.1363, 0.5702], ["O", "2i", 0.3378, 0.139, 0.8788], ["O", "2i", 0.4257, 0.4771, 0.7936]], "relaxed_in": "r²SCAN+rVV10", "starting_structure": "a measured one from the Crystallography Open Database"}, "ground_state": {"method": "r²SCAN+rVV10", "program": "our DFT code", "energy_above_hull_meV_per_atom": 122, "band_gap_eV": 3.66, "magnetic_order_without_4f_moments": "none"}, "notes_on_the_results": {"notes": ["With 2% less and more volume (steps of 0.02 in ln V), and the shape and atoms relaxed, the pressure changes by +0.57 and −0.51 GPa, which is a bulk modulus of 26.8 GPa. Each 1% of volume changes a by 0.46%, b by 0.23% and c by 0.01%, and the angles too.", "The r²SCAN+rVV10 gap changes by −72 meV when squeezed and by +68 meV when stretched, so dE/d ln V is 3.49 eV and dE/dP is −130.1 meV per GPa.", "The least direct gap changes by −75 meV when squeezed and by +75 meV when stretched, so its dE/d ln V is 3.75 eV and its dE/dP is −139.9 meV per GPa."]}, "run_times": {"this_property": ["Our DFT code, r²SCAN+rVV10 relaxation in a fixed cell, 11 runs (44 atoms, 96 k-points): from 38 s (4 steps) to 1.8 min (9 steps) on 16 vCPUs (AMD EPYC), summing to 13 min.", "Our DFT code, r²SCAN+rVV10 single point with band energies, 3 runs (44 atoms): from 13 s (32 k-points, bands at 49 k-points) to 15 s (24 k-points, bands at 48 k-points) on 16 vCPUs (AMD EPYC), summing to 42 s.", "Together these used 3.6 vCPU-hours."]}}